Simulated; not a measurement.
{"material": "amorphous SiO₂/largely crystalline HfO₂ with an oxide layer of In, at 3.6×10¹⁴ cations/cm²", "family": "thinner and thicker dipole layers between amorphous silica and largely crystalline hafnia", "design": {"dopant": "In", "codopant": null, "share": 50, "cations": 4}, "added_cations_1e14_per_cm2": {"In": 3.63}, "method": "Learned potentials made this structure. NEP89 quenched the two films, and PET-MAD relaxed them, and then, with every mass set to 25 u, melted the middle of the stack at 5000 K, held it at 3200 K for 4.5 ps, cooled it to 1400 K in 9 ps and then to 100 K, and relaxed it. r²SCAN at 500 eV (PAW, Γ point, dipole correction) then relaxed it for up to 12 steps, towards 0.12 eV/Å. Atoms tagged 0 stayed where the potentials put them, and those tagged 2 moved as one body. The undoped stacks' and crystalline oxides' values were calculated beforehand in the DFT code, with the same PAW files. A threshold shift is the vacuum step of a blank, which is the same stack with a layer of HfO₂, less this stack's. The blank's layer has as many cations as this one. What HSE06 adds to the blank is taken from a blank with eight. No cell was tested for whether bonds still join the silica to the hafnia.", "check_against_measurements": "At this dose the method failed its check. With La, Al and Y, mean shifts from the blank were 0.165 V off, where predicting no shift gives 0.166, though the three came out in the measured order. From the stack with no layer, which wasn't the check's zero, they were 0.05 V off. The measured values were interpolated or scaled from other doses, and the other elements and quantities are unchecked at this one. No measured shift was compared for In.", "limits": "There is no silicon channel, gate metal or fixed charge, and the layer was put at the interface by hand. The potentials have no explicit long-range electrostatics. PET-MAD's energies favour large dipoles more than r²SCAN's do, so it probably exaggerates differences between layers. The slab's free faces can set its gap. The melt's height is fixed by an assumed volume for each oxide, which the added thickness mostly repeats.", "note": "This is one small glass. Its step scatters from glass to glass by 0.6 to 1.2 V, depending on the layer, so only the mean of many is a prediction. A state's shares are as the DFT code divides it among the atoms, and another division would give other shares.", "zero_of_the_shifts": "The blank only adds HfO₂ to HfO₂, which should shift nothing, yet its vacuum step lies 0.21 ± 0.05 V from that of the stack with no layer, for an unknown cause. So the zero of these shifts is unsure by about that much, and those from the blank were mostly more negative than the measured ones. This layer's mean shift is negative from the blank and positive from the stack with no layer, so the calculation doesn't show which way it moves a threshold.", "threshold_shift_of_all_cells_V": {"mean": -0.152, "standard_error": 0.062, "cells": 127, "mean_from_the_stack_with_no_layer": 0.06}, "r2SCAN": {"vacuum_step_hafnia_less_silica_eV": 0.223, "slab_gap_eV": 2.461, "highest_filled_state_shares": {"Si": 0.0, "O": 0.94, "Hf": 0.06, "In": 0.0}, "lowest_empty_state_shares": {"Si": 0.07, "O": 0.57, "Hf": 0.09, "In": 0.28}, "threshold_shift_V": -2.392, "largest_force_left_eV_per_angstrom": 0.105, "dopants": {"In": {"effective_coordination_number": 4.71, "oxygen_bond_angstrom": 2.095, "share_of_its_oxygens_on_Si": 0.35, "share_of_its_oxygens_on_Hf": 0.75}}, "Si_O_Si_bridges": 40, "oxygens_on_one_Si": 16, "O_O_bonds": 0}, "structure_from_the_learned_potentials": {"cell_angstrom": [10.5, 10.5, 28.0], "elements": "Si Si O O Si O Si O Si Si O O O O O O Si O O Si O O Si O O O O O Si O O O O Si O O Si Si O O Si O Si Si O O Si Si O O O O O O Si O O O O O O O Si O O Si O Si Si O O Si O O O O O O Hf O Hf O O O Hf O O O O O O O Hf O O Hf O O O Hf O Hf Hf Hf Hf O Hf O Hf Hf O Hf O O O O O Hf O O Hf Hf O O Hf Hf O O O O O O O O O Hf Hf O O O Hf O Hf Hf O In O O O O In In O In", "tags": "0101000011100001110111100100111111100110000111000101011000111001111011102221111221112111112212221111212212212112212121122121211112111222112111121111111111", "positions_angstrom": [[4.026, 0.804, 6.076], [5.369, 1.788, 11.998], [7.85, 9.579, 5.229], [8.108, 6.003, 9.791], [6.425, 9.243, 5.987], [7.815, 1.216, 8.443], [9.622, 6.257, 5.905], [5.628, 2.714, 8.723], [4.687, 7.888, 10.681], [2.82, 2.545, 10.716], [1.005, 6.758, 12.355], [0.784, 2.546, 5.384], [5.471, 4.987, 5.436], [0.204, 5.222, 5.204], [9.85, 6.064, 7.523], [6.04, 7.639, 9.794], [6.963, 2.162, 9.477], [1.145, 10.154, 9.47], [6.724, 6.075, 7.497], [6.669, 6.28, 9.113], [10.232, 4.412, 9.561], [3.66, 3.847, 10.205], [8.827, 4.64, 10.326], [9.876, 7.841, 5.558], [8.093, 5.905, 5.395], [4.845, 8.753, 12.062], [2.8, 4.302, 5.324], [1.184, 4.244, 7.397], [4.743, 8.494, 13.657], [6.375, 1.381, 10.768], [1.539, 6.226, 9.089], [2.344, 1.875, 9.334], [3.717, 9.365, 14.552], [4.728, 4.024, 8.997], [5.682, 5.132, 9.646], [3.598, 0.368, 7.609], [8.024, 10.09, 8.353], [10.418, 8.003, 12.689], [4.057, 6.474, 11.253], [4.524, 2.376, 5.919], [1.084, 0.961, 5.688], [5.212, 10.276, 5.603], [9.383, 9.387, 5.799], [10.248, 10.009, 10.347], [9.304, 4.812, 11.863], [0.433, 9.074, 13.735], [1.238, 4.073, 5.785], [2.177, 0.593, 8.398], [4.113, 4.438, 7.576], [0.93, 0.914, 16.33], [6.049, 7.687, 5.588], [3.52, 8.591, 9.83], [2.629, 0.649, 5.207], [8.745, 9.691, 9.762], [6.73, 0.052, 14.267], [6.734, 9.429, 7.589], [9.28, 9.691, 7.404], [1.032, 0.646, 7.275], [7.889, 3.387, 9.952], [8.379, 2.399, 12.549], [8.352, 0.043, 13.785], [10.432, 10.447, 5.106], [4.257, 4.004, 6.019], [6.303, 8.915, 14.077], [3.814, 1.537, 11.516], [9.294, 1.164, 12.874], [0.144, 8.606, 11.114], [0.467, 5.274, 8.417], [3.406, 8.996, 16.142], [4.439, 6.93, 14.02], [4.581, 8.06, 16.704], [6.55, 6.152, 5.902], [5.526, 9.758, 22.082], [7.992, 8.338, 20.739], [2.976, 9.881, 22.195], [7.174, 4.064, 17.434], [1.626, 3.148, 11.607], [0.217, 1.344, 20.139], [10.13, 1.318, 18.068], [10.499, 9.909, 22.238], [9.828, 1.335, 21.885], [10.218, 3.142, 17.047], [0.189, 8.016, 20.108], [10.472, 1.394, 13.977], [9.595, 4.672, 21.752], [6.372, 0.397, 15.76], [7.232, 7.439, 16.314], [2.129, 7.945, 16.17], [5.097, 2.331, 17.507], [0.33, 4.65, 20.092], [3.088, 6.539, 22.123], [8.016, 4.487, 20.568], [3.231, 1.74, 17.166], [0.591, 2.998, 22.032], [8.461, 6.364, 22.213], [6.748, 9.943, 20.512], [5.41, 3.346, 12.437], [9.957, 8.576, 16.384], [5.42, 4.925, 20.076], [0.841, 4.7, 12.514], [5.556, 1.282, 20.276], [10.17, 10.189, 15.307], [4.231, 8.221, 21.633], [1.921, 2.994, 20.506], [7.202, 1.906, 16.949], [2.744, 8.248, 20.219], [1.632, 9.944, 20.589], [1.4, 4.888, 15.933], [4.283, 1.035, 21.886], [0.819, 2.824, 15.374], [2.813, 4.977, 13.57], [9.653, 8.014, 21.79], [0.401, 6.424, 22.094], [5.423, 8.245, 19.9], [2.821, 4.786, 20.278], [6.592, 5.494, 13.292], [5.808, 1.725, 22.894], [2.942, 6.012, 15.524], [7.592, 2.815, 15.162], [8.678, 2.944, 22.594], [6.957, 6.313, 20.696], [6.147, 8.259, 17.888], [8.067, 0.854, 21.164], [8.357, 1.892, 18.604], [4.35, 4.922, 21.787], [8.138, 5.767, 17.081], [8.564, 5.479, 15.13], [0.822, 9.934, 18.589], [7.002, 6.567, 18.649], [3.507, 2.999, 21.956], [1.829, 6.492, 18.438], [4.178, 5.199, 16.674], [8.899, 0.65, 16.536], [5.579, 6.751, 22.07], [2.761, 1.13, 20.364], [1.714, 6.448, 20.525], [4.656, 5.209, 12.687], [6.865, 9.95, 18.465], [6.039, 4.277, 22.574], [1.992, 2.818, 18.384], [8.101, 4.019, 13.756], [9.826, 6.299, 17.893], [0.588, 8.024, 17.873], [6.868, 2.792, 21.654], [9.993, 0.595, 11.511], [7.557, 7.142, 14.279], [5.79, 0.809, 13.202], [2.775, 2.559, 15.484], [10.342, 3.953, 13.966], [8.913, 7.573, 12.857], [0.791, 4.719, 17.976], [1.89, 7.598, 10.448], [3.299, 10.284, 17.058], [5.261, 4.339, 18.142]]}, "structure_after_r2SCAN": {"cell_angstrom": [10.5, 10.5, 28.0], "elements": "Si Si O O Si O Si O Si Si O O O O O O Si O O Si O O Si O O O O O Si O O O O Si O O Si Si O O Si O Si Si O O Si Si O O O O O O Si O O O O O O O Si O O Si O Si Si O O Si O O O O O O Hf O Hf O O O Hf O O O O O O O Hf O O Hf O O O Hf O Hf Hf Hf Hf O Hf O Hf Hf O Hf O O O O O Hf O O Hf Hf O O Hf Hf O O O O O O O O O Hf Hf O O O Hf O Hf Hf O In O O O O In In O In", "tags": "0101000011100001110111100100111111100110000111000101011000111001111011102221111221112111112212221111212212212112212121122121211112111222112111121111111111", "positions_angstrom": [[4.026, 0.804, 6.076], [5.436, 1.658, 11.983], [7.85, 9.579, 5.229], [8.142, 5.952, 9.814], [6.425, 9.243, 5.987], [7.815, 1.216, 8.443], [9.622, 6.257, 5.905], [5.628, 2.714, 8.723], [4.759, 7.892, 10.624], [2.892, 2.466, 10.721], [1.095, 6.643, 12.281], [0.784, 2.546, 5.384], [5.471, 4.987, 5.436], [0.204, 5.222, 5.204], [9.85, 6.064, 7.523], [6.121, 7.632, 9.758], [6.966, 2.147, 9.479], [1.207, 10.112, 9.427], [6.724, 6.075, 7.497], [6.721, 6.253, 9.114], [10.242, 4.366, 9.524], [3.715, 3.813, 10.253], [8.87, 4.589, 10.345], [9.876, 7.841, 5.558], [8.093, 5.905, 5.395], [4.945, 8.725, 12.01], [2.8, 4.302, 5.324], [1.184, 4.244, 7.397], [4.912, 8.378, 13.591], [6.412, 1.282, 10.722], [1.559, 6.216, 9.052], [2.388, 1.881, 9.311], [3.908, 9.228, 14.522], [4.737, 4.022, 9.0], [5.703, 5.124, 9.652], [3.598, 0.368, 7.609], [8.024, 10.09, 8.353], [10.492, 7.877, 12.569], [4.099, 6.478, 11.179], [4.524, 2.376, 5.919], [1.084, 0.961, 5.688], [5.212, 10.276, 5.603], [9.383, 9.387, 5.799], [10.313, 9.9, 10.291], [9.408, 4.721, 11.864], [0.577, 8.933, 13.59], [1.238, 4.073, 5.785], [2.177, 0.593, 8.398], [4.113, 4.438, 7.576], [1.233, 0.653, 16.244], [6.049, 7.687, 5.588], [3.592, 8.589, 9.774], [2.629, 0.649, 5.207], [8.771, 9.67, 9.745], [6.902, -0.091, 14.191], [6.734, 9.429, 7.589], [9.28, 9.691, 7.404], [1.032, 0.646, 7.275], [7.884, 3.366, 9.982], [8.586, 2.269, 12.472], [8.496, -0.099, 13.685], [10.432, 10.447, 5.106], [4.257, 4.004, 6.019], [6.476, 8.773, 13.988], [3.88, 1.43, 11.485], [9.462, 1.015, 12.843], [0.189, 8.453, 10.981], [0.467, 5.274, 8.417], [3.689, 8.782, 16.106], [4.633, 6.801, 13.901], [4.879, 7.818, 16.572], [6.55, 6.152, 5.902], [5.899, 9.44, 22.003], [8.365, 8.02, 20.66], [3.35, 9.563, 22.116], [7.501, 3.822, 17.352], [1.685, 3.018, 11.612], [0.579, 1.056, 20.054], [10.45, 1.053, 18.011], [10.872, 9.591, 22.159], [10.201, 1.017, 21.806], [10.524, 2.872, 16.96], [0.557, 7.693, 20.03], [10.651, 1.21, 13.94], [9.968, 4.354, 21.673], [6.592, 0.223, 15.702], [7.521, 7.225, 16.252], [2.414, 7.731, 16.124], [5.397, 2.111, 17.426], [0.702, 4.343, 20.007], [3.461, 6.221, 22.044], [8.389, 4.168, 20.489], [3.549, 1.499, 17.051], [0.964, 2.68, 21.952], [8.834, 6.046, 22.134], [7.121, 9.625, 20.433], [5.5, 3.216, 12.39], [10.275, 8.335, 16.324], [5.798, 4.603, 19.992], [0.97, 4.593, 12.516], [5.929, 0.964, 20.197], [10.434, 9.957, 15.257], [4.604, 7.903, 21.554], [2.294, 2.676, 20.427], [7.512, 1.685, 16.887], [3.117, 7.93, 20.14], [2.006, 9.626, 20.51], [1.729, 4.634, 15.865], [4.656, 0.717, 21.807], [1.1, 2.58, 15.276], [2.989, 4.871, 13.465], [10.026, 7.696, 21.711], [0.774, 6.106, 22.015], [5.759, 7.955, 19.819], [3.194, 4.468, 20.199], [6.723, 5.326, 13.203], [6.182, 1.407, 22.814], [3.228, 5.811, 15.484], [7.844, 2.594, 15.081], [9.052, 2.626, 22.515], [7.33, 5.995, 20.616], [6.425, 7.99, 17.822], [8.44, 0.536, 21.085], [8.687, 1.639, 18.546], [4.724, 4.604, 21.708], [8.443, 5.538, 16.994], [8.772, 5.311, 15.014], [1.155, 9.635, 18.52], [7.322, 6.297, 18.558], [3.88, 2.681, 21.877], [2.182, 6.198, 18.329], [4.548, 4.956, 16.505], [9.168, 0.41, 16.458], [5.952, 6.433, 21.99], [3.134, 0.812, 20.285], [2.087, 6.13, 20.445], [4.791, 5.108, 12.545], [7.244, 9.623, 18.382], [6.412, 3.959, 22.494], [2.319, 2.528, 18.291], [8.261, 3.85, 13.7], [10.148, 6.013, 17.796], [0.909, 7.745, 17.801], [7.241, 2.474, 21.575], [10.159, 0.451, 11.486], [7.683, 6.956, 14.214], [5.908, 0.682, 13.172], [3.058, 2.298, 15.366], [10.548, 3.783, 13.952], [8.994, 7.456, 12.771], [1.106, 4.434, 17.904], [2.038, 7.496, 10.459], [3.639, 10.041, 17.066], [5.574, 4.121, 18.039]]}, "run_times": ["melt and quench of 2 cells with the learned potential PET-MAD, 64 runs (154 atoms): 1,990 to 5,156 s each on 4 vCPUs (AMD EPYC, Intel Xeon).", "r²SCAN relaxation, 127 runs (154 atoms): 94 to 569 s each on 16 vCPUs (AMD EPYC, Intel Xeon).", "HSE06 single point, 4 runs (154 atoms): 332 to 412 s each on 16 vCPUs (AMD EPYC)."]}